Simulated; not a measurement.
{"formula": "LaPd6Ge4", "space_group": "P-6m2", "property": "optical response and colour of a metal", "method": {"name": "r²SCAN", "program": "dft", "known_error": "In our tests on 21 metals, its reflectance near 633 nm missed the measured one by 4 percentage points in the median, but by 19 to 28 in copper, TiN and AuAl₂, and in an earlier test by 38 in VN."}, "notes": ["The spectrum is that of independent particles, without local fields or spin–orbit coupling. The free electrons' damping isn't calculated, but taken as 0.1 eV. The transitions between bands are smeared by 0.1 eV, and their lifetimes, which would smooth peaks and dips, are left out.", "A reflectance is a flat surface's at normal incidence, and the colour is that of its mirror reflection in daylight. They and ε are means over polarisations. The film is free-standing and has that mean ε, and the sunlight is AM1.5G. The sphere is far smaller than the wavelength, and a value for a range is a mean over photon energy.", "r²SCAN misplaces the f levels of La, so the transitions from or to them are unreliable.", "The lowest plasmon is taken as the first energy at which ε₁ rises through zero with an ε₂ under 2, or under 5 if that zero is sharp. The strongest peak of energy loss can lie far higher. Over 8 eV ε₁ often grazes zero, so the plasmon can be many eV wide, and another zero could have counted. Its energy hasn't been tested against measurement."], "values": {"unscreened_plasma_energy_of_free_electrons_eV": 3.42, "least_unscreened_plasma_energy_over_polarisations_eV": 3.15, "polarisation_of_plasmon_and_onset": "along c", "lowest_plasmon_eV": 14.95, "interband_onset_eV": null, "reflectance_percent": {"450 nm": 47, "550 nm": 50, "633 nm": 50, "650 nm": 51}, "permittivity_at_633_nm": {"ε1": 0.18, "ε2": 17}, "interband_ε2": {"0.5 eV": 74, "0.75 eV": 53, "1 eV": 34, "1.25 eV": 25, "1.5 eV": 23, "2 eV": 17, "3 eV": 12, "5 eV": 8.1}, "colour_CIELAB": {"L*": 76, "a*": -1, "b*": 3, "C*": 3}, "sunlight_absorbed_by_an_opaque_piece_percent": 43, "daylight_through_a_10_nm_film_percent": 27, "width_of_hyperbolic_range_eV": 0.0, "absorption_of_a_small_sphere_in_water_um2_per_um3": {"400 to 700 nm": 17, "700 to 1350 nm": 6.1}, "mean_interband_ε2_from_800_to_2500_nm": 39}, "structure": {"cell": {"a": 7.271, "c": 4.036}, "sites": [["La", "1a", 0, 0, 0], ["Pd", "3j", 0.5351, 0.4649, 0], ["Pd", "3k", 0.2009, 0.7991, 0.5], ["Ge", "1c", "1/3", "2/3", 0], ["Ge", "3k", 0.8048, 0.1952, 0.5]], "relaxed_in": "r²SCAN", "starting_structure": "a calculated one from the Alexandria database"}, "ground_state": {"method": "r²SCAN", "program": "dft", "energy_above_hull_meV_per_atom": 7, "magnetic_order": "none"}, "notes_on_the_results": {"notes": ["The free electrons' plasma energy is 3.42 eV (3.2 across c and 3.9 along c). The plasmon is given for light polarised along c, where the crystal conducts best. That polarisation's ε₁ first rises through zero at 1.87 eV, but with an ε₂ of 12 that is too damped to count as a plasmon. The lowest zero that is sharp, or has little loss, is the plasmon at 14.95 eV.", "For light polarised along c, the ε₂ of the transitions between bands is already over 1 at 0.3 eV, the lowest energy that is looked at, so no onset is given. A clear window, in which it stays under 1 just above the plasmon, is looked for only where the plasmon lies under 5 eV.", "At 633 nm, by axis, ε is −0.72 + 19i across c and 2.0 + 13i along c. Depending on the polarisation, it reflects 54% across c and 43% along c, a contrast of 10 points by the unrounded values.", "The absorption of a small sphere of it in water has no strong, clear peak between 0.5 and 5 eV, but rises to 56 μm² per μm³ by 5 eV. The sphere's plasmon needs ε₁ near −3.5 and a small ε₂.", "From 1.87 eV to 3.22 eV, ε₁ is negative for one polarisation and positive for another, and that is the widest of several such stretches. But to count as hyperbolic it has to be larger in size than ε₂ in both, and no such range is 0.05 eV wide. Within that stretch it comes nearest at 2.44 eV, where ε is −2.9 + 15i across c and 4.1 + 14i along c."]}, "run_times": {"this_property": ["r²SCAN single point with independent-particle optics (11 atoms, 396 k-points, 189 bands, k·p interpolation between the k-points): 2.7 min on 4 vCPUs (AMD EPYC)."]}}